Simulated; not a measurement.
{"material": "amorphous Al₇₃Si₂₂Ba₅ oxide", "family": "silicate glasses and oxynitrides", "design": {"base": "Al", "second": "Si", "second_percent": 22, "third": "Ba", "third_percent": 5, "fourth": null, "fourth_percent": 0, "nitrogen": 0}, "nominal_atomic_percent": {"Al": 28.24, "Ba": 1.93, "O": 61.32, "Si": 8.51}, "method": "One cell of this glass, which learned potentials quenched from the melt and DFT then relaxed. One cell's values scatter about the glass's. Springs kept the hot anions from pairing. So fast a quench leaves more disorder than a real glass has, and the composition may really crystallise or unmix. VASP then calculated the cells in r²SCAN+rVV10 at one k-point, without spin. A learned potential proposes how the ions follow a strain or a field, and directions in which it slides are pinned. That can leave one cell's modulus a fifth too high. The moduli are Voigt's averages, an upper bound. Neighbours are counted within 1.32 times the cation's usual distance to its three nearest anions, and their means are over the cations. The mean bond length averages each kind of bond's median. The formation energy is from the elements' crystals and molecules, with no correction. The electrons' responses are plain r²SCAN's. The spectrum is of independent electrons on a finer mesh, with the empty bands raised by HSE06's shift. Tauc's line is fitted where α is 30,000 to 200,000 per cm, and no gap is given where it ends well below the cells' lowest transitions. The index is at 633 nm, from ε∞ in a finite field, with that spectrum's dispersion.", "check_against_measurements": {"summary": "Against measurements on dense films and bulk glasses of oxides and oxynitrides, this method's mean error, and its root-mean-square error in a change, were: density 1% low and 5% (45 cases); Young's modulus 18% low and 21% (29 cases); index 1% high and 3% (34 cases); dielectric constant κ 3% low and 37% (76 cases); Tauc gap 13% low and 23% (31 cases, and 1 with no value). Over amorphous materials of all sorts, they were 1% high and 2% for 50 bond lengths, and 1% high and 13% for 53 coordination numbers. No formation energy or thermal conductivity was compared.", "properties": {"density": {"bar": "met", "least_change_taken_as_resolved": "12%"}, "Young's modulus": {"bar": "missed, with an error in a change of 21% (23% among films), against a bar of 11% and 64% for predicting no change", "least_change_taken_as_resolved": "26%"}, "refractive index": {"bar": "missed, with an error in a change of 4.1% among films, against a bar of 3.5% and 19% for predicting no change", "least_change_taken_as_resolved": "7%"}, "dielectric constant κ": {"bar": "missed, with an error in a change of 37% (45% among films), against a bar of 15% and 90% for predicting no change", "least_change_taken_as_resolved": "57%"}, "Tauc gap": {"bar": "missed, with an error in a change of 23%, against a bar of 9% and 39% for predicting no change", "least_change_taken_as_resolved": "26%"}, "mean bond length": {"bar": "missed, with an error in a change of 2.7% among films, against a bar of 2% and 22% for predicting no change", "least_change_taken_as_resolved": "4%"}, "mean coordination number": {"bar": "missed, with an error in a change of 13% (15% among films), against a bar of 10% and 69% for predicting no change", "least_change_taken_as_resolved": "17%"}}}, "atoms_in_the_cell": {"Al": 28, "Ba": 2, "O": 62, "Si": 9}, "density_g_per_cm3": 3.041, "youngs_modulus_gpa": 109.925, "mean_coordination": 4.487, "mean_bond_length_angstrom": 1.854, "formation_energy_ev_per_atom": -3.165, "bulk_modulus_gpa": 88.834, "shear_modulus_gpa": 42.483, "failures": [], "structure_from_the_learned_potential": {"cubic_cell_side_angstrom": 10.748, "positions_angstrom": {"Al": [[3.779, 1.914, 8.022], [3.644, 0.985, 10.571], [5.559, 9.878, 4.002], [1.757, 4.665, 9.111], [6.197, 6.518, 0.333], [1.703, 6.676, 0.64], [6.486, 0.369, 7.144], [8.088, 9.882, 4.921], [6.497, 6.057, 6.599], [8.508, 2.015, 10.672], [4.836, 4.318, 9.816], [3.78, 6.786, 8.01], [8.004, 1.815, 3.71], [8.469, 7.018, 4.823], [2.753, 9.665, 7.84], [4.531, 2.142, 3.133], [5.764, 2.931, 5.851], [8.26, 3.817, 5.562], [1.3, 2.09, 6.129], [7.234, 8.721, 2.087], [3.789, 4.988, 1.957], [2.933, 8.044, 3.096], [0.984, 7.066, 8.085], [0.374, 1.708, 10.301], [5.596, 6.953, 3.599], [1.892, 3.175, 1.255], [9.857, 5.087, 7.311], [9.394, 7.453, 0.533]], "Ba": [[2.764, 5.079, 5.43], [0.18, 10.565, 2.207]], "O": [[4.85, 6.327, 6.784], [3.174, 10.042, 6.188], [3.08, 0.458, 8.741], [4.625, 1.378, 1.37], [0.833, 5.031, 7.66], [2.206, 5.051, 1.17], [9.047, 5.016, 8.838], [10.079, 7.019, 7.475], [10.735, 5.073, 3.348], [6.478, 10.404, 5.489], [7.26, 2.368, 5.167], [9.302, 3.309, 6.895], [8.072, 6.252, 0.174], [2.37, 7.097, 7.07], [9.901, 1.701, 0.879], [2.265, 9.607, 3.614], [9.619, 7.397, 3.612], [3.907, 8.489, 8.67], [5.926, 7.967, 10.194], [7.481, 7.195, 7.529], [8.705, 8.829, 1.282], [3.553, 5.143, 8.897], [3.439, 3.298, 2.293], [5.318, 1.755, 7.12], [7.184, 0.913, 0.22], [1.492, 6.384, 9.679], [4.284, 2.613, 9.635], [8.992, 5.485, 5.704], [4.665, 10.274, 10.553], [6.371, 7.166, 2.001], [1.832, 1.098, 4.804], [7.836, 3.6, 0.055], [0.263, 10.715, 9.959], [0.676, 3.421, 5.163], [8.14, 0.914, 7.223], [1.591, 7.037, 3.732], [7.252, 8.737, 3.847], [2.781, 7.79, 1.377], [4.294, 0.455, 4.003], [6.051, 9.953, 8.321], [6.135, 10.117, 2.203], [1.122, 8.979, 8.216], [9.198, 9.363, 8.292], [0.771, 2.758, 2.558], [10.422, 8.114, 10.078], [2.049, 1.447, 0.532], [4.187, 5.967, 3.311], [0.085, 6.837, 1.467], [0.092, 1.229, 7.054], [8.842, 0.312, 3.913], [4.971, 5.18, 0.659], [6.361, 5.184, 9.411], [1.161, 3.395, 10.177], [8.81, 8.552, 5.842], [4.588, 8.404, 3.855], [6.777, 6.446, 4.819], [9.541, 2.016, 9.183], [9.128, 3.196, 3.897], [4.64, 3.135, 4.591], [2.604, 2.77, 7.106], [6.7, 4.316, 6.471], [6.551, 1.833, 2.684]], "Si": [[8.819, 8.055, 7.422], [2.849, 10.634, 4.718], [10.594, 9.424, 9.174], [6.142, 0.807, 1.402], [10.747, 3.524, 3.709], [7.923, 4.909, 9.909], [0.175, 6.621, 3.119], [9.43, 1.801, 7.568], [5.217, 9.216, 9.478]]}}, "structure_relaxed_by_dft": {"cubic_cell_side_angstrom": 10.75, "positions_angstrom": {"Al": [[3.784, 1.914, 8.027], [3.638, 0.983, 10.572], [5.565, 9.874, 4.005], [1.757, 4.668, 9.11], [6.198, 6.522, 0.348], [1.705, 6.677, 0.637], [6.489, 0.37, 7.146], [8.09, 9.892, 4.931], [6.497, 6.057, 6.604], [8.505, 2.013, 10.677], [4.837, 4.322, 9.816], [3.78, 6.793, 8.012], [7.999, 1.823, 3.696], [8.466, 7.024, 4.829], [2.751, 9.672, 7.847], [4.533, 2.137, 3.131], [5.762, 2.932, 5.852], [8.259, 3.818, 5.557], [1.305, 2.094, 6.128], [7.243, 8.721, 2.103], [3.793, 4.984, 1.955], [2.936, 8.06, 3.091], [0.981, 7.067, 8.092], [0.376, 1.71, 10.309], [5.593, 6.946, 3.609], [1.9, 3.173, 1.253], [9.858, 5.09, 7.307], [9.396, 7.453, 0.537]], "Ba": [[2.756, 5.088, 5.424], [0.181, 10.578, 2.228]], "O": [[4.85, 6.334, 6.786], [3.168, 10.04, 6.192], [3.088, 0.458, 8.746], [4.609, 1.366, 1.373], [0.83, 5.028, 7.661], [2.207, 5.051, 1.169], [9.046, 5.029, 8.833], [10.085, 7.023, 7.47], [10.743, 5.077, 3.345], [6.475, 10.411, 5.493], [7.255, 2.377, 5.152], [9.295, 3.312, 6.899], [8.071, 6.254, 0.179], [2.367, 7.093, 7.077], [9.901, 1.707, 0.883], [2.265, 9.614, 3.611], [9.622, 7.398, 3.619], [3.905, 8.497, 8.672], [5.922, 7.959, 10.194], [7.487, 7.194, 7.524], [8.71, 8.832, 1.287], [3.552, 5.148, 8.9], [3.447, 3.295, 2.282], [5.322, 1.754, 7.124], [7.181, 0.91, 0.213], [1.488, 6.382, 9.683], [4.284, 2.616, 9.639], [8.995, 5.487, 5.703], [4.69, 10.289, 10.55], [6.371, 7.171, 2.013], [1.833, 1.102, 4.802], [7.84, 3.6, 0.051], [0.267, 10.721, 9.966], [0.673, 3.421, 5.167], [8.144, 0.913, 7.218], [1.598, 7.046, 3.723], [7.252, 8.742, 3.861], [2.786, 7.793, 1.373], [4.298, 0.45, 4.009], [6.061, 9.946, 8.315], [6.133, 10.106, 2.204], [1.127, 8.982, 8.224], [9.202, 9.372, 8.297], [0.781, 2.76, 2.559], [10.418, 8.109, 10.077], [2.045, 1.442, 0.537], [4.198, 5.949, 3.316], [0.091, 6.843, 1.465], [0.097, 1.238, 7.058], [8.838, 0.317, 3.91], [4.97, 5.189, 0.655], [6.362, 5.181, 9.403], [1.169, 3.391, 10.174], [8.812, 8.56, 5.845], [4.585, 8.399, 3.86], [6.778, 6.445, 4.824], [9.542, 2.011, 9.191], [9.134, 3.195, 3.895], [4.636, 3.132, 4.591], [2.61, 2.769, 7.106], [6.701, 4.315, 6.472], [6.542, 1.818, 2.678]], "Si": [[8.825, 8.062, 7.426], [2.853, 10.637, 4.719], [10.599, 9.428, 9.182], [6.125, 0.789, 1.388], [0.002, 3.528, 3.708], [7.925, 4.913, 9.906], [0.176, 6.627, 3.117], [9.432, 1.805, 7.573], [5.224, 9.213, 9.476]]}}, "run_times": ["melt and quench on the learned potential PET-MAD-S 1.6, 6 runs (98 to 101 atoms): 6,478 to 7,321 s each on 4 vCPUs (AMD EPYC).", "r²SCAN+rVV10 relaxation in VASP, 6 runs (98 to 101 atoms): 189 to 618 s each on 16 vCPUs (AMD EPYC, Intel Xeon).", "r²SCAN response to a field in VASP, 4 runs (98 to 101 atoms): 467 to 715 s each on 16 vCPUs (AMD EPYC, Intel Xeon).", "r²SCAN+rVV10 force constants in VASP, 4 runs (98 to 101 atoms): 343 to 617 s each on 16 vCPUs (AMD EPYC, Intel Xeon).", "r²SCAN+rVV10 elastic constants in VASP, 6 runs (98 to 101 atoms): 487 to 991 s each on 16 vCPUs (AMD EPYC).", "HSE06 levels in VASP, 4 runs (98 to 101 atoms): 101 to 199 s each on 16 vCPUs (AMD EPYC, Intel Xeon).", "r²SCAN optical spectrum in VASP, 4 runs (98 to 101 atoms): 273 to 651 s each on 16 vCPUs (AMD EPYC, Intel Xeon)."]}